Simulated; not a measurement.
{"formula": "GdNiZn", "space_group": "P-62m", "property": "Bader charges", "method": {"name": "r²SCAN, with Bader's analysis of the density", "program": "our DFT code", "known_error": "In our tests on over 100 crystals, our DFT code's and VASP's mean charges of an element differed by 0.01 e in the median, and by about 0.3 e at most, in perchlorates, where our DFT code's match a calculation with all the electrons."}, "notes": ["Sites are numbered by element in the order of the structure's list, and are given only where an element's atoms differ by 0.05 e or more.", "A Bader charge is not an oxidation state: in a salt it's usually smaller, and in an alloy it also counts how the atoms share the space.", "Our own script averages the atoms' charges, and gives any maximum of the density on a bond between two like atoms of a non-metal or metalloid to those atoms.", "Electrons between the atoms, as in an electride, count as an atom's unless the density has a maximum there.", "The remaining notes are on the crystal's structure and ground state.", "r²SCAN can choose the wrong magnetic order in a metal."], "caution": "The crystal's structure or ground state is in some doubt; see the notes after the results.", "structure": {"cell": {"a": 7.026, "c": 3.762}, "sites": [["Gd", "3f", 0.4125, 0, 0], ["Ni", "1a", 0, 0, 0], ["Ni", "2d", "1/3", "2/3", 0.5], ["Zn", "3g", 0.7632, 0, 0.5]], "relaxed_in": "r²SCAN", "starting_structure": "a calculated one from the Open Quantum Materials Database"}, "values": {"mean_charges_e": {"Gd": 1.37, "Ni": -1.03, "Zn": -0.34}, "charges_of_unlike_sites_e": {"Ni1": -0.79, "Ni2": -1.15}, "mean_basin_volumes_Å3": {"Gd": 17.7, "Ni": 18.5, "Zn": 17.4}}, "ground_state": {"method": "r²SCAN", "program": "our DFT code", "energy_above_hull_meV_per_atom": 6, "magnetic_order": "antiferromagnetic", "kind_of_order_is_decided_in_this_method": false}, "notes_on_the_results": {"notes": ["The remaining notes are on the crystal's structure and ground state.", "The magnetic order is undecided, since the lowest states are too close to rank with confidence."]}, "run_times": {"this_property": ["Our DFT code, r²SCAN single point with Bader charges (18 atoms, 384 k-points, spin-polarised): 2.1 min on 16 vCPUs (AMD EPYC)."]}}